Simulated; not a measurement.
{"formula": "GdBi2O4At", "space_group": "P4/mmm", "property": "relaxed structure and formation energy", "method": {"name": "r²SCAN", "program": "our DFT code", "known_error": "On oxides and halides in our tests, it missed measured formation enthalpies by 0.07 eV per atom and volumes by 1% on average."}, "notes": ["DFT took every step of the relaxation. No distortion of lower symmetry was looked for, except any that an order of spins or orbitals brings, so the crystal may be unstable against one.", "The values with spin–orbit coupling rest on a further run, with no atom moved and the spins started along c. All the others leave it out. In our tests on four compounds of Pb, formation energies lay 0.12 eV per atom below measured enthalpies on average without the coupling, and 0.03 below with it.", "The hull is built from a list of measured and predicted phases of these elements, in the same method. Most of those were relaxed by a learned potential and then loosely by DFT, which in a few left the potential's cell as it was.", "Our list of phases has no other structure of this formula, so none was compared.", "Nearly all the compounds of At from which the hull is built are copies of like elements' compounds, so a missing competing phase is likelier than usual.", "Spin–orbit coupling, left out unless a result names it, is strong in At. In our r²SCAN tests it raised four astatides' formation energies by 0.2 eV per At atom, lowered KAtF₄'s by as much, and narrowed the astatides' gaps by up to 0.9 eV.", "Astatine has no stable isotope, so this crystal is radioactive.", "Its gap is called direct or indirect in the zone of the magnetic cell, which is twice as large as the crystal's primitive cell and folds its bands.", "Its two gaps alone don't show whether spin–orbit coupling has inverted the bands.", "With spin–orbit coupling a gap in r²SCAN is usually too narrow, unless the bands are inverted, so it needn't be nearer the real one than the gap without.", "r²SCAN can choose the wrong magnetic order, or give one to a crystal that really has none."], "caution": "Some of these results are doubtful; see the notes after them.", "structure": {"cell": {"a": 3.95, "c": 9.862}, "sites": [["Gd", "1a", 0, 0, 0], ["Bi", "2h", 0.5, 0.5, 0.2512], ["O", "4i", 0, 0.5, 0.1423], ["At", "1b", 0, 0, 0.5]], "relaxed_in": "r²SCAN", "before_relaxation": {"source": "a guess, made by putting other elements into another crystal's structure, with its cell estimated from like compounds, by learned potentials and a fit to DFT's volumes", "space_group": "P4/mmm", "cell": {"a": 3.975, "c": 9.822}, "sites": [["Gd", "1a", 0, 0, 0], ["Bi", "2h", 0.5, 0.5, 0.2573], ["O", "4i", 0, 0.5, 0.1451], ["At", "1b", 0, 0, 0.5]]}}, "values": {"formation_energy_eV_per_atom": -2.005, "energy_above_hull_meV_per_atom": 0, "band_gap_eV": 0.9, "gap_is_direct": false, "least_direct_gap_eV": 1.46, "density_g_per_cm3": 9.16, "volume_Å3_per_atom": 19.23, "magnetic_order": "antiferromagnetic", "kind_of_order_is_decided_in_this_method": false, "net_moment_μB_per_formula_unit": 0.0, "formation_energy_with_spin_orbit_eV_per_atom": -1.874, "band_gap_with_spin_orbit_eV": 0.36, "dimensions_of_bonding": 3, "is_polar": false, "nearest_neighbours_Å": {"Bi–O": 2.25, "Gd–O": 2.42, "Bi–At": 3.72}, "neighbours": {"Gd": "8 O at 2.42 Å [GdO₈ cube]", "Bi": "4 O at 2.25 Å, 4 At at 3.72 Å and 4 Gd at 3.73 Å", "O": "2 Bi at 2.25 Å and 2 Gd at 2.42 Å", "At": "8 Bi at 3.72 Å"}, "shortest_distances_of_other_pairs_Å": {"Gd–Gd": 3.95, "Bi–Bi": 3.95}, "lowest_mixture_of_other_formulas": [{"formula": "Bi4O5At2", "space_group": "P2_1", "share_of_atoms": 0.688, "formation_energy_eV_per_atom": -1.138, "structure_is_by_analogy": true}, {"formula": "Gd2O3", "space_group": "Ia-3", "share_of_atoms": 0.312, "formation_energy_eV_per_atom": -3.722, "structure_is_from": "the Materials Project"}], "energy_above_that_mixture_meV_per_atom": -59}, "repeats": [{"of": "relaxation and ground state", "report": ["VASP relaxed GdBi₂O₄At again in r²SCAN, from our DFT code's structure but with its own starting spins, with VASP's own PAW files and energies of the elements. Our DFT code's values are in brackets.", "It has space group P4/mmm, with a = 3.952 Å (3.950 Å), c = 9.862 Å (9.862 Å), and no atom shifted by more than 0.002 Å within the cell.", "Formation energy: −2.007 eV per atom (−2.005).", "Volume: 19.25 Å³ per atom (19.23).", "Net moment: 7.00 μB per formula unit (0.00).", "Largest site moment: 6.90 μB (6.90).", "Magnetism: undecided, since the lowest states are too close to rank with confidence. One has opposed spins and no net moment, and the results here are for another, which is ferromagnetic, with a net moment of 7.00 μB per formula unit (μ₀M = 0.530 T). The moments within atomic spheres, whose radii are about 0.4 of each atom's shortest bond and so grow with it, are Gd 6.90 μB.", "No state is clearly lower than this one, of those found from six collinear starts. On the structure relaxed from parallel spins, rougher runs with fewer k-points give the states these energies in meV per Gd, by the share of Gd–Gd pairs that are opposed: all at 3.95 Å and all at 9.86 Å, −5.3; half at 3.95 Å and all at 9.86 Å, −3.1; all at 3.95 Å and none at 9.86 Å, −2.4; half at 3.95 Å and none at 9.86 Å, −0.7; parallel, 0. With each relaxed and with the full k-points, the best other state lies 0.5 meV per Gd lower. That is within these runs' error, and here parallel spins are shown. The list leaves out further states, from −0.4 up.", "VASP gave no result for the bands, so that hasn't been repeated."], "run_times": {"this_calculation": ["The learned potential PET-OMat, finite-difference Hessian to precondition DFT's relaxation, 3 runs: from 8 s to 10 s (both of those: 8 atoms) on 4 vCPUs (AMD EPYC), summing to 26 s."]}}], "notes_on_the_results": {"notes": ["The lowest orders that were compared lie within 1 meV per magnetic atom of each other, so in this method the crystal would order only below about 10 K, if at all, unless other pairs of spins couple more strongly.", "Through its 8 O, Gd shares edges with 4 Gd and 8 Bi. Through its 4 O, Bi shares edges with 4 Gd, and corners with 4 Bi (Bi–O–Bi 123°). That count leaves out At.", "The formation energy is relative to ferromagnetic hcp Gd, rhombohedral Bi, O₂ molecules and solid At₂ (a calculated form, as the solid has never been made).", "The relaxed crystal is itself among the listed phases, one built by analogy with a form of GdBi₂O₄I.", "The magnetic order is undecided, since the lowest states are too close to rank with confidence.", "At its size, the gap in r²SCAN is typically 20 to 40% too narrow, by our tests, and can be under half the real one."]}, "run_times": {"relaxation_and_ground_state": ["Our DFT code, r²SCAN single point, 11 runs (spin-polarised): from 21 s (8 atoms, 64 k-points) to 79 s (8 atoms, 256 k-points) on 4 vCPUs (Intel Xeon), summing to 7.6 min.", "Our DFT code, r²SCAN relaxation, 2 runs (8 atoms, spin-polarised): 68 s (128 k-points, 3 steps) and 2.1 min (64 k-points, 11 steps) on 4 vCPUs (Intel Xeon).", "Our DFT code, r²SCAN relaxation, 2 runs (spin-polarised, 2 steps): 19 s (8 atoms, 256 k-points) and 54 s (16 atoms, 128 k-points) on 16 vCPUs (Intel Xeon).", "Our DFT code, r²SCAN single point with band energies, 6 runs (16 atoms, 128 k-points, spin-polarised): from 26 s (bands at 16 k-points) to 48 s (bands at 8 k-points) on 16 vCPUs, summing to 3.2 min.", "Our DFT code, r²SCAN single point with band energies (16 atoms, 75 k-points, bands at 9 k-points, spin-polarised): 83 s on 4 vCPUs (Intel Xeon).", "Our DFT code, r²SCAN+SOC single point with band energies, 2 runs (16 atoms, 75 k-points): 64 s (bands at 9 k-points) and 7.5 min (with a search for the band edges over many further k-points) on 16 vCPUs.", "Together these used 4.3 vCPU-hours."]}}